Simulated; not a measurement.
{"formula": "SrCoZnGe2", "space_group": "I-4m2", "property": "electric field gradients and quadrupole couplings", "method": {"name": "r²SCAN", "program": "dft", "known_error": "These runs use the DFT code's usual PAW data, as the ground state did."}, "notes": ["The gradients are for atoms at rest. Vzz is the tensor's principal value of largest size. A coupling is the size of eQVzz/h, for the isotope's tabulated quadrupole moment Q (Stone, IAEA, INDC(NDS)-0833, 2021).", "The gradients are those of the magnetic state, whose order, uneven filling of the orbitals or slight distortion can give a site a gradient or an asymmetry that the structure's symmetry forbids. Where it makes a site's atoms differ, the largest is given. An NQR line leaves out the hyperfine field of that order, which would split it.", "The remaining notes are on the crystal's structure and ground state.", "r²SCAN puts the magnetic metals Cr, Fe and Co too low in energy beside many of their compounds, so one that has been made can seem unstable, most of all where that element is among its competing phases.", "r²SCAN can give a metal moments that are too large, or that the real one lacks, and can choose the wrong order."], "caution": "Some of these results are doubtful; see the notes after them.", "values": {"sites": {"Sr": {"Vzz_1e21_V_per_m2": 0.09, "asymmetry": 0.09, "isotope": "87Sr", "quadrupole_coupling_size_MHz": 0.655, "highest_NQR_line_MHz": 0.109}, "Co": {"Vzz_1e21_V_per_m2": -7.14, "asymmetry": 0.6, "Vzz_axis": "along c", "isotope": "59Co", "quadrupole_coupling_size_MHz": 72.5, "highest_NQR_line_MHz": 14.9}, "Zn": {"Vzz_1e21_V_per_m2": -0.16, "asymmetry": 0.39, "isotope": "67Zn", "quadrupole_coupling_size_MHz": 0.483, "highest_NQR_line_MHz": 0.141}, "Ge": {"Vzz_1e21_V_per_m2": 8.19, "asymmetry": 0.75, "isotope": "73Ge", "quadrupole_coupling_size_MHz": 38.8, "highest_NQR_line_MHz": 6.17}}}, "structure": {"cell": {"a": 4.194, "c": 10.769}, "sites": [["Sr", "2a", 0, 0, 0], ["Co", "2c", 0, 0.5, 0.25], ["Zn", "2d", 0, 0.5, 0.75], ["Ge", "4e", 0, 0, 0.3761]], "relaxed_in": "r²SCAN", "starting_structure": "a calculated one from the Open Quantum Materials Database"}, "ground_state": {"method": "r²SCAN", "program": "dft", "energy_above_hull_meV_per_atom": 66, "magnetic_order": "antiferromagnetic"}, "notes_on_the_results": {"notes": ["At Sr, Zn and Ge, a coarser mesh of k-points may change the gradient by up to a quarter, or by 0.04 × 10²¹ V/m² where it is small.", "The remaining notes are on the crystal's structure and ground state.", "In its magnetic order, a distortion strains the crystal by up to 0.2%, which is averaged out in the structure that is given."]}, "run_times": {"this_property": ["r²SCAN single point with electric field gradients (10 atoms, 2,160 k-points, spin-polarised): 3.0 min on 16 vCPUs (Intel Xeon).", "r²SCAN single point with electric field gradients on a coarser k-mesh as a check (10 atoms, 972 k-points, spin-polarised): 59 s on 16 vCPUs (Intel Xeon).", "Together these used 63 vCPU-minutes."]}}